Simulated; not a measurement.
{"formula": "Ti3Te4", "space_group": "C2/m", "property": "shifts of the vibrations at Γ with pressure", "method": {"name": "harmonic modes at Γ, from force constants by displacements in r²SCAN, in cells with 2% less and more volume, with the shape and atoms relaxed, in the same magnetic order", "program": "The DFT code, with our own scripts for the modes and their slopes", "known_error": "In our only test on a metal, Sb, the slope was nearly twice the measured one, while in 14 insulators without moments, half of 62 measured slopes, all under 10 cm⁻¹ per GPa, were met within 0.4."}, "notes": ["A Grüneisen parameter is −d ln ν/d ln V, and a slope is that times the frequency over the bulk modulus, both at zero pressure and 0 K.", "In our tests, two codes' Grüneisen parameters differed by up to 0.15 for lines above 170 cm⁻¹, and mostly by up to 0.4 for those from 90 to 150, and none under 90 was compared. For a line near 90 cm⁻¹ that pressure softens fast, they were −5.9 and −4.4.", "In our tests on 20 non-magnetic metals in r²SCAN, 1.5 times the k-points along each axis changed the highest line's Grüneisen parameter by 3% or less in 18, and by 10 and 14% in the other two.", "The cell's angles change too, so the axes' changes needn't add up to the volume's.", "The k-points can move a metal's low modes far: in our tests a denser mesh raised one by half in one metal, and made a large imaginary one real in another.", "The values leave out spin–orbit coupling.", "The remaining notes are on the crystal's structure and ground state.", "A crystal with this formula and space group has been made, but this one began from another, predicted structure, and needn't have the same arrangement of atoms.", "r²SCAN can give a metal moments that are too large, or that the real one lacks, and can choose the wrong order."], "caution": "Some of these results are doubtful; see the notes after them.", "values": {"highest_mode_slope_cm-1_per_GPa": 5.0, "highest_mode_gruneisen_parameter": 0.96, "least_gruneisen_parameter_of_modes_from_50_cm-1": null, "modes": [{"frequency_cm-1": 73, "symmetry": "Bg", "allowed_in": "Raman", "gruneisen_parameter": null, "slope_cm-1_per_GPa": null, "kinetic_energy_and_motion": "Te 84%, Ti 16%"}, {"frequency_cm-1": 82, "symmetry": "Ag", "allowed_in": "Raman", "gruneisen_parameter": -0.2, "slope_cm-1_per_GPa": -0.4, "kinetic_energy_and_motion": "Te 88%"}, {"frequency_cm-1": 86, "symmetry": "Bu", "allowed_in": "infrared", "gruneisen_parameter": 2.0, "slope_cm-1_per_GPa": 3.3, "kinetic_energy_and_motion": "Te 85%"}, {"frequency_cm-1": 97, "symmetry": "Au", "allowed_in": "infrared", "gruneisen_parameter": 1.1, "slope_cm-1_per_GPa": 2.1, "kinetic_energy_and_motion": "Te 90%"}, {"frequency_cm-1": 110, "symmetry": "Ag", "allowed_in": "Raman", "gruneisen_parameter": 1.9, "slope_cm-1_per_GPa": 4.1, "kinetic_energy_and_motion": "Te 87%"}, {"frequency_cm-1": 118, "symmetry": "Bg", "allowed_in": "Raman", "gruneisen_parameter": null, "slope_cm-1_per_GPa": null, "kinetic_energy_and_motion": "Te 99%"}, {"frequency_cm-1": 125, "symmetry": "Ag", "allowed_in": "Raman", "gruneisen_parameter": null, "slope_cm-1_per_GPa": null, "kinetic_energy_and_motion": "Te 94%"}, {"frequency_cm-1": 126, "symmetry": "Bu", "allowed_in": "infrared", "gruneisen_parameter": 1.0, "slope_cm-1_per_GPa": 2.5, "kinetic_energy_and_motion": "Te 86%"}, {"frequency_cm-1": 140, "symmetry": "Ag", "allowed_in": "Raman", "gruneisen_parameter": 1.2, "slope_cm-1_per_GPa": 3.2, "kinetic_energy_and_motion": "Te 97%"}, {"frequency_cm-1": 193, "symmetry": "Bg", "allowed_in": "Raman", "gruneisen_parameter": null, "slope_cm-1_per_GPa": null, "kinetic_energy_and_motion": "Ti 82%, Te 18%; stretches Ti–Te"}, {"frequency_cm-1": 195, "symmetry": "Au", "allowed_in": "infrared", "gruneisen_parameter": 1.58, "slope_cm-1_per_GPa": 6.1, "kinetic_energy_and_motion": "Ti 89%; stretches Ti–Te"}, {"frequency_cm-1": 198, "symmetry": "Bu", "allowed_in": "infrared", "gruneisen_parameter": 2.08, "slope_cm-1_per_GPa": 8.2, "kinetic_energy_and_motion": "Ti 78%, Te 22%; stretches Ti–Te"}, {"frequency_cm-1": 202, "symmetry": "Bu", "allowed_in": "infrared", "gruneisen_parameter": null, "slope_cm-1_per_GPa": null, "kinetic_energy_and_motion": "Ti 88%; stretches Ti–Te"}, {"frequency_cm-1": 208, "symmetry": "Au", "allowed_in": "infrared", "gruneisen_parameter": null, "slope_cm-1_per_GPa": null, "kinetic_energy_and_motion": "Ti 78%, Te 22%; stretches Ti–Te"}, {"frequency_cm-1": 224, "symmetry": "Ag", "allowed_in": "Raman", "gruneisen_parameter": 1.18, "slope_cm-1_per_GPa": 5.2, "kinetic_energy_and_motion": "Ti 83%, Te 17%; stretches Ti–Te"}, {"frequency_cm-1": 234, "symmetry": "Bu", "allowed_in": "infrared", "gruneisen_parameter": 1.75, "slope_cm-1_per_GPa": 8.1, "kinetic_energy_and_motion": "Ti 81%, Te 19%; stretches Ti–Te"}, {"frequency_cm-1": 238, "symmetry": "Ag", "allowed_in": "Raman", "gruneisen_parameter": null, "slope_cm-1_per_GPa": null, "kinetic_energy_and_motion": "Ti 84%, Te 16%; stretches Ti–Te"}, {"frequency_cm-1": 263, "symmetry": "Bu", "allowed_in": "infrared", "gruneisen_parameter": 0.96, "slope_cm-1_per_GPa": 5.0, "kinetic_energy_and_motion": "Ti 80%, Te 20%; stretches Ti–Te"}], "bulk_modulus_GPa": 51, "percent_change_of_axes_for_1_percent_of_volume": {"a": 0.34, "b": 0.31, "c": 0.31}}, "structure": {"cell": {"a": 14.707, "b": 3.875, "c": 7.056, "beta": 119.29}, "sites": [["Ti", "2a", 0, 0, 0], ["Ti", "4i", 0.2496, 0, 0.2021], ["Te", "4i", 0.1099, 0, 0.7684], ["Te", "4i", 0.3639, 0, 0.6956]], "relaxed_in": "r²SCAN", "starting_structure": "a calculated one from the Alexandria database"}, "ground_state": {"method": "r²SCAN", "program": "dft", "energy_above_hull_meV_per_atom": 0, "magnetic_order": "ferrimagnetic", "kind_of_order_is_decided_in_this_method": false}, "notes_on_the_results": {"notes": ["The lines at 73, 118, 125, 193, 202, 208 and 238 cm⁻¹ move too unevenly on the two sides to have a single slope. Squeezing and stretching give Grüneisen parameters of 1.36 and −2.21 at 73 cm⁻¹; 0.52 and 1.82 at 118 cm⁻¹; 1.48 and −1.90 at 125 cm⁻¹; 1.95 and −0.79 at 193 cm⁻¹; 1.99 and 0.81 at 202 cm⁻¹; 1.55 and 0.40 at 208 cm⁻¹; 1.17 and −0.20 at 238 cm⁻¹. Any other figure for such a line is the mean of the two sides', and counts as no value.", "If it's really a metal, free electrons largely hide the infrared lines.", "Its harmonic spectrum, by frozen waves, isn't settled, since shifts of the atoms by about 0.003 Å changed the energy or the moments by more than harmonic forces allow. So its stability isn't known, and the same may have spoilt the numbers here.", "The remaining notes are on the crystal's structure and ground state.", "The crystal's relaxation moved far from the starting structure.", "The magnetic order is undecided, since the lowest states are too close to rank with confidence."]}, "run_times": {"this_property": ["r²SCAN relaxation in a fixed cell, 7 runs (7 atoms, 512 k-points, spin-polarised): from 38 s (3 steps) to 65 s (4 steps) on 16 vCPUs (AMD EPYC), summing to 6.2 min.", "r²SCAN finite-difference Γ-point phonons with their ground state, 3 runs (7 atoms, 512 k-points, spin-polarised): 16 to 30 min each on 16 vCPUs (Intel Xeon), summing to 67 min.", "r²SCAN finite-difference Γ-point phonons with their ground state, with its SCF unconverged (7 atoms, 512 k-points, spin-polarised): 3.4 min on 16 vCPUs (Intel Xeon).", "Together these used 20 vCPU-hours."]}}